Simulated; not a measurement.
{"formula": "HfTiO4", "space_group": "P2/c", "property": "point defect", "of": {"defect": "Cl on O's site", "site": ["O", "4g", 0.2377, 0.0764, 0.5902]}, "method": {"name": "r²SCAN supercell at one k-point, searched from several starting structures in PBEsol, corrected for its size, and set against HSE06's band edges", "program": "VASP 6.6.1, with our DFT code for the band edges and the permittivity, and pydefect 0.10.1 for the correction", "known_error": "Twenty donors' levels were 0.15 eV from measured ones on average, but the seven deeper than 0.1 eV were 0.4 off and the worst 1.4; formation energies were 0.5 eV off for Schottky and Frenkel pairs, nearly all in halides, and a like calculation of neutral oxygen vacancies was 0.8 eV off."}, "notes": ["Charges from +1 to −1 were calculated, in a supercell of 96 atoms whose images lie 10.3 Å apart. There, at one mean-value k-point, away from Γ, VASP relaxed eleven defect structures with PBEsol, and then, with r²SCAN, the best at each charge that the defect held. A relaxation stops, often at its first step in the second functional, once it is predicted to gain under 4 meV more in the first or 8 meV in the second, and that gain is counted. One that runs out of steps may have up to 50 meV left. The size correction (after Kumagai and Oba) uses a static permittivity of 19 to 44 by axis. Of two sites it is on the one that is lowest at a charge of +1, by 0.27 eV in PBEsol. Its other charges were started only there, and on another site its levels may differ.", "Only the nearest neighbours are listed, so longer bonds may be left out. In such a compound of Ti, HSE06's gap may be too wide as well as too narrow, and the levels' depths err with it. The edges' error also passes into the formation energies of charged states, and of those with a shallow or localised carrier.", "The remaining notes are on the crystal's structure and ground state.", "In a wide-gap oxide of Ti, V, Nb, Ta, Mo or W, the gap in r²SCAN is typically 0 to 15% below the measured edge of absorption, by our tests."], "caution": "Some of these results are doubtful; see the notes after them.", "structure": {"cell": {"a": 4.884, "b": 5.163, "c": 5.021, "beta": 97}, "sites": [["Hf", "2e", 0, 0.2369, 0.25], ["Ti", "2f", 0.5, 0.6971, 0.25], ["O", "4g", 0.2377, 0.0764, 0.5902], ["O", "4g", 0.2544, 0.4355, 0.9944]], "relaxed_in": "r²SCAN", "starting_structure": "a calculated one from the Alexandria database"}, "values": {"host_band_gap_eV": 4.83, "stable_charges": [1], "further_charges_may_be_stable": true, "transition_levels": [], "formation_energy_with_fermi_level_at_valence_band_top_eV": {"+1": -1.27}, "formation_energy_with_fermi_level_in_mid_gap_eV": 1.14, "growth_for_these_energies": {"favours_the_defect": "most", "chemical_potentials_from_elements_at_0_K_eV": {"Cl": -1.9, "O": -4.0}, "in_equilibrium_with": ["the phases into which the crystal would decompose, in its place", "solid TiO₂ from the Materials Project", "solid TiOCl from our own calculations"]}}, "ground_state": {"method": "r²SCAN", "program": "our DFT code", "energy_above_hull_meV_per_atom": 17, "magnetic_order": "none"}, "notes_on_the_results": {"notes": ["Aligned by the mean electrostatic potential, HSE06's valence-band top lies 0.69 eV below r²SCAN's, and its conduction-band bottom 0.63 eV above r²SCAN's, whose gap is 3.51 eV with the supercell's settings. These values leave out spin–orbit coupling, which hardly changes the ground state's gap. Unless it is said below, a deep level stays put while those edges move, so its depth changes by that edge's shift.", "It isn't known whether the defect can turn negative.", "At a charge of +1, it has 1 Ti at 2.26 Å, 2 Hf at 2.49 Å and 7 O at 2.64 to 2.76 Å, where O had 1 Ti at 1.84 Å, 2 Hf at 2.11 to 2.20 Å and 7 O at 2.51 to 2.93 Å, and lies 0.3 Å off the site. At a charge of 0 the defect has the localised electron. 80% of its orbital is on one Ti. The Ti's 5 bonds to O, of 1.85 to 2.07 Å, lengthen by between 0.03 and 0.11 Å, and its bond to Cl, of 2.26 Å, shortens by 0.01 Å.", "These energies put the crystal 17 meV per atom above its competing phases of other formulas, which is within the functional's error, so it is taken as level with them, which narrows the chemical potentials' range or fixes them.", "The following capture's numbers are only for information, and aren't settled, since the energy of one of its two charges isn't. At a charge of 0 the defect can capture a hole from the valence-band top, which frees 4.16 eV. The atoms then move, by 1.7 amu^½ Å in mass-weighted distance, and give 0.70 eV to phonons, so the emission peaks at 3.46 eV. Of that relaxation, 0.26 eV is the correction for the cell's size, mostly for the ions' polarisation beyond it. The motion and its forces are only those within the cell. By the forces that set off that motion, the phonons' mean energy is 75 meV, and so the Huang–Rhys factor is 9.4. That makes the band 0.54 eV wide at half its height in the cold, and 0.57 eV at 300 K. The two states' parabolas cross 4.3 eV up, which is the classical barrier to capture without light. Any error in HSE06's gap passes into these energies.", "At a charge of −1 the extra electrons spread widely from each of the search's usual starting structures that settled in PBEsol, whose conduction band lies too low. So four distorted starting structures were relaxed again at a k-point where that band lies 0.10 eV higher. None gave a settled structure with those electrons localised in the gap. A DX centre isn't ruled out.", "An electron traps itself beside it by 0.67 eV, and in the perfect crystal by 0.55 eV, so the defect hardly binds it, and the energy and levels at a charge of 0 aren't counted.", "These numbers aren't settled, and are only for information. With the Fermi level at the valence-band top, the formation energy came out at 2.88 eV at a charge of 0. A localised carrier's energy is from an orbital of the distorted cell without it, and moves with its band edge from r²SCAN to HSE06. Counted from the valence-band top, the runs put the level (+1/0) at 4.16 eV.", "Cl₂ and O₂ are taken as no richer than at 1000 K and 1 bar, and all else is at 0 K. With the Fermi level less than 1.27 eV above the valence-band top its energy is below zero, so it would form until it had pushed the Fermi level back. The supercell's shape and volume were held, and the strain around this Cl reaches its images, so the formation energies may be too high or too low."]}, "run_times": {"this_property": ["Our DFT code, r²SCAN single point (12 atoms, 90 k-points): 10 s on 4 vCPUs (AMD EPYC).", "Our DFT code, HSE06 single point with band energies (12 atoms, 40 k-points, bands at 5 k-points): 46 s on 16 vCPUs (AMD EPYC).", "Our DFT code, r²SCAN single point with band energies (12 atoms, 160 k-points, bands at 4 k-points): 12 s on 4 vCPUs (AMD EPYC).", "Our DFT code, r²SCAN DFPT Γ-point phonons, permittivity and Born charges with their ground state (12 atoms, 90 k-points, further k-points of its own for the field's response): 23 s on 16 vCPUs (AMD EPYC).", "pydefect, finite-size charge corrections, 13 runs: 2 to 4 s each on 4 vCPUs, summing to 34 s.", "Its runs, timed or not, include those on the perfect crystal, and any on an element, but not those behind its hull of competing phases."]}}